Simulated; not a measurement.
{"material": "amorphous HfO₂", "defect": "Ag in place of Hf", "method": "These results are calculated by density functional theory, in the hybrid HSE06 unless a key names another functional. The film is modelled by 6 periodic cells, with no surface, which were chosen from 12 for a low energy and a wide gap. First the learned potential PET-MAD-S 1.6 quenched them from the melt at about 70 K/ps, with springs to keep hot anions from pairing. r²SCAN then aged each by keeping whichever of over 100 local disturbances lowered it, and r²SCAN+rVV10 relaxed it to zero stress. Plain r²SCAN then relaxed its atoms once more. Each site is a random Hf atom of a cell. The film only relaxes about the defect, and isn't melted or annealed with it, so an impurity that was there during growth may be bonded otherwise. Our plane-wave PAW DFT code relaxed each charge at fixed volume and spin, first in r²SCAN (500 eV) from distorted starts and from the neighbouring charges' structures, and then in HSE06 (450 eV) from the best of those, at Γ. Spin–orbit coupling and zero-point motion are left out. Charged cells have Kumagai and Oba's correction, and vertical levels that of Gake et al., both in our own code, with the film's dielectric constants from perturbation theory in r²SCAN, at Γ in one to three of its cells.", "known_error": "In our tests, mostly on vacancies, H and main-group guests in oxides and nitrides, a site's thermodynamic level in HSE06 moved by 0.05 eV in VASP at the same structures (root mean square), by 0.2 in a cell four times as large, and by 0.2 with 60% more starts, which moved a mean of six sites by 0.1. Most hardly moved, and a few by 1 eV or more. Those starts moved HSE06's vertical levels by 0.4 eV, and formation energies in both HSE06 and r²SCAN by 0.2, apart from two sites in Si₃N₄. Where we compared them, HSE06's gaps of such cells lay from about 1.5 eV under measured ones (SiO₂ and AlN) to about 1 over (Nb₂O₅), so whether a level near an edge is in a real film's gap isn't settled.", "check_against_measurements": "In HSE06, eleven vertical levels in amorphous oxides were 0.9 eV from measured absorption, photoemission and detrapping energies (root mean square), which misses our bar of 0.6, though an absorption also has the attraction that these leave out. The error in a change was 1.2 eV, against 2.1 for predicting none. HSE06's thermodynamic levels in two silicate glasses failed against redox potentials in melts: under 80% of pairs were in order, and changes were worse than predicting none. A melt compensates each charge and these cells don't, and the errors follow the defect's charge, by about 1 eV for each unit.", "definitions": "A level is the Fermi level at which two relaxed charges are equal in energy, whatever barrier lies between them. A vertical level keeps the atoms of its first charge, and has no attraction between electron and hole. Each method's edges are its own highest filled and lowest empty levels of the same cell with nothing added. They can be tail states, and they and the film's own traps can lie on the miscoordinated atoms that a fast quench leaves. U is the level at which a charge gains an electron less that at which it loses one. It is given only at sites where every carrier is on or beside the defect, and the spin on the Ag changes in both steps with no bond between anions made or broken, so its mean needn't be the difference of the mean levels. A carrier counts as spread if under about half of it lies in a sphere of 15 atoms' volume. So small a cell can't hold a shallow, hydrogen-like state. A state with no unpaired electron is spin-restricted. Each method has its own state of each charge, which is the lowest that it found, except that one with a spread carrier has to be 0.7 eV lower to count, and one with a carrier trapped elsewhere 0.5 eV. Charges that weren't tried can be lower, as the film itself can trap further carriers. A bond is any contact within 0.45 Å of the covalent radii's sum that no third atom bridges at over 80°. Formation energies have the Fermi level at the method's own valence edge, and exchange atoms with fcc Ag and hcp Hf. They leave out what the glass itself gained, where undoing the defect shows a gain. If the Ag held all the change, its formal valence would be the charge plus 4. An atom's spin or share is that in its Voronoi cell.", "charges_tried": ["0", "−1", "−2", "−3"], "site": "1 of 6", "place_angstrom": [1.39, 3.92, 6.67], "bonds_of_the_Hf_that_was_there_in_r2scan": "O at 2.03, O at 2.08, O at 2.09, O at 2.11, O at 2.11, O at 2.16 Å", "the_host_cells_atoms_by_number_of_bonds_in_r2scan": {"Hf": {"6": 14, "7": 14, "8": 8}, "O": {"2": 1, "3": 41, "4": 29, "5": 1}}, "structure_before_relaxing_made_from_the_r2scan_host": {"lattice_angstrom": [[10.566, 0.143, -0.157], [0.142, 10.863, -0.103], [-0.16, -0.101, 11.085]], "positions_angstrom": {"Hf1": [2.83, 9.88, 4.2], "Hf2": [1.1, 7.46, 5.82], "Hf3": [3.85, 0.9, 6.82], "Hf4": [7.63, 8.93, 0.02], "Hf5": [0.51, 0.97, 2.54], "Hf6": [5.43, 5.91, 0.82], "Hf7": [6.88, 2.79, 9.57], "Hf8": [0.2, 3.37, 9.79], "Hf9": [7.76, 5.95, 9.0], "Hf10": [4.7, 8.28, 9.58], "Hf11": [6.27, 1.46, 5.02], "Hf12": [2.4, 4.17, 1.29], "Hf13": [4.3, 10.54, 1.34], "Hf14": [9.91, 8.02, 3.05], "Hf15": [9.15, 10.54, 5.29], "Hf16": [3.37, 2.3, 9.87], "Hf17": [4.66, 7.24, 6.59], "Hf18": [7.89, 0.35, 2.36], "Hf19": [9.37, 0.56, 10.02], "Hf20": [6.86, 10.21, 8.13], "Hf21": [10.09, 8.23, 8.78], "Hf22": [8.76, 3.55, 6.16], "Hf23": [6.33, 8.5, 3.11], "Hf24": [0.06, 4.59, 3.46], "Hf25": [2.98, 2.38, 4.25], "Hf26": [1.3, 10.69, 7.79], "Hf27": [5.25, 2.62, 1.64], "Hf28": [8.43, 3.65, 1.19], "Hf29": [0.07, 6.25, 0.44], "Hf30": [7.87, 7.48, 5.91], "Hf31": [2.57, 5.91, 9.0], "Hf32": [5.49, 4.24, 6.86], "Hf33": [1.37, 9.25, 11.39], "Hf34": [6.95, 5.21, 3.91], "Hf35": [3.57, 5.76, 3.68], "O36": [3.37, 9.23, 10.92], "O37": [9.57, 8.49, 5.09], "O38": [4.22, 0.54, 4.81], "O39": [8.63, 4.25, 3.15], "O40": [2.27, 2.12, 6.36], "O41": [9.65, 5.28, 9.69], "O42": [1.65, 5.54, 2.61], "O43": [7.63, 1.1, 8.89], "O44": [7.4, 4.0, 7.93], "O45": [3.64, 5.94, 1.58], "O46": [0.39, 12.24, 8.94], "O47": [6.81, 3.52, 5.24], "O48": [5.11, 5.43, 5.17], "O49": [10.19, 3.73, 7.6], "O50": [8.99, 2.66, 10.37], "O51": [10.46, 3.65, 5.08], "O52": [4.62, 2.68, 5.79], "O53": [3.1, 7.26, 5.18], "O54": [4.35, 1.15, 11.2], "O55": [5.33, 8.9, 7.7], "O56": [0.48, 11.11, 0.58], "O57": [2.15, -0.59, 2.12], "O58": [1.9, 2.61, -0.04], "O59": [2.14, 3.74, 8.69], "O60": [1.23, 8.68, 4.12], "O61": [7.28, 10.46, 4.15], "O62": [7.04, 4.73, 10.56], "O63": [3.84, 1.41, 2.5], "O64": [6.16, 7.8, 1.01], "O65": [2.97, 0.69, 8.67], "O66": [1.38, 2.88, 2.81], "O67": [6.01, 9.84, 10.01], "O68": [10.43, 4.32, 0.96], "O69": [8.49, 10.78, 0.35], "O70": [8.93, 7.05, 7.67], "O71": [0.64, 8.7, 7.35], "O72": [0.51, 8.13, 1.46], "O73": [8.61, 9.6, 9.19], "O74": [5.5, 6.5, 3.01], "O75": [8.98, 7.48, 10.52], "O76": [10.68, 6.4, 4.44], "O77": [6.57, 1.85, 3.04], "O78": [4.28, 3.85, 0.23], "O79": [2.4, 4.37, 4.91], "O80": [1.57, 5.08, 10.73], "O81": [3.95, 5.31, 7.51], "O82": [3.97, 3.81, 2.96], "O83": [7.83, 7.12, 3.82], "O84": [8.25, 5.44, 5.61], "O85": [5.99, 8.08, 5.23], "O86": [9.84, 10.76, 3.3], "O87": [0.06, 11.17, 6.43], "O88": [6.11, -0.6, 1.78], "O89": [9.62, 6.34, 2.04], "O90": [6.39, 6.3, 7.3], "O91": [4.21, 6.37, 10.19], "O92": [3.28, 7.69, 8.19], "O93": [6.61, 7.43, 9.67], "O94": [6.91, 2.36, 0.45], "O95": [5.85, 0.65, 6.95], "O96": [9.22, 1.97, 2.02], "O97": [1.09, 7.4, 10.07], "O98": [8.2, 1.56, 5.74], "O99": [6.47, 4.42, 1.95], "O100": [8.0, 9.49, 6.66], "O101": [0.52, 9.84, 9.56], "O102": [8.29, 8.94, 2.13], "O103": [1.32, 5.94, 7.26], "O104": [1.69, 0.76, 4.18], "O105": [2.78, 10.13, 6.31], "O106": [4.37, 9.18, 3.05], "O107": [5.03, 2.86, 8.65], "Ag108": [1.39, 3.92, 6.67]}}, "gap_in_hse06_ev": 5.63, "gap_in_r2scan_ev": 4.49, "levels": [{"charges": "0/−1", "above_valence_edge_in_hse06_ev": 1.41, "below_conduction_edge_in_hse06_ev": 4.22, "above_valence_edge_in_r2scan_ev": 0.65}, {"charges": "−1/−2", "above_valence_edge_in_hse06_ev": 1.86, "below_conduction_edge_in_hse06_ev": 3.78, "above_valence_edge_in_r2scan_ev": 1.29}, {"charges": "−2/−3", "above_valence_edge_in_hse06_ev": 2.57, "below_conduction_edge_in_hse06_ev": 3.07, "above_valence_edge_in_r2scan_ev": 1.95}], "vertical_levels": [{"from_charge": "0", "to_charge": "−1", "above_valence_edge_in_hse06_ev": 2.95, "below_conduction_edge_in_hse06_ev": 2.69}, {"from_charge": "−1", "to_charge": "−2", "above_valence_edge_in_hse06_ev": 3.21, "below_conduction_edge_in_hse06_ev": 2.42}, {"from_charge": "−2", "to_charge": "−1", "above_valence_edge_in_hse06_ev": 0.75, "below_conduction_edge_in_hse06_ev": 4.88}, {"from_charge": "−2", "to_charge": "−3", "above_valence_edge_in_hse06_ev": 3.9, "below_conduction_edge_in_hse06_ev": 1.73}, {"from_charge": "−3", "to_charge": "−2", "above_valence_edge_in_hse06_ev": 1.26, "below_conduction_edge_in_hse06_ev": 4.38}], "u_by_charge_in_hse06_ev": {"−2": 0.71}, "states_in_hse06": [{"charge": "0", "unpaired_electrons": 1, "carriers": "on or beside the defect", "lowest_of_the_charges_tried_at_fermi_levels": "below 1.41 eV", "formation_energy_in_r2scan_ev": 12.69, "bonds_of_the_added_Ag": "O at 2.09, O at 2.18, O at 2.21, O at 2.28 Å", "new_bonds_between_anions": ["O41–O49 at 1.44 Å"], "atoms_with_most_spin": [{"atom": "Ag108", "spin": 0.46}, {"atom": "O51", "spin": 0.18, "from_the_added_atom_angstrom": 2.1, "bonds": "Hf at 2.00, Hf at 2.06, Ag at 2.09 Å"}, {"atom": "O79", "spin": 0.15, "from_the_added_atom_angstrom": 2.2, "bonds": "Hf at 2.07, Ag at 2.18, Hf at 2.28, Hf at 2.49 Å"}], "other_minima": [{"uncorrected_energy_over_this_in_hse06_ev": 0.05, "unpaired_electrons": 1, "carriers": "some trapped elsewhere in the film"}, {"uncorrected_energy_over_this_in_hse06_ev": 0.49, "unpaired_electrons": 1}, {"uncorrected_energy_over_this_in_hse06_ev": 0.58, "unpaired_electrons": 1, "carriers": "some trapped elsewhere in the film"}, {"uncorrected_energy_over_this_in_hse06_ev": 0.87, "unpaired_electrons": 3}, {"uncorrected_energy_over_this_in_hse06_ev": 1.06, "unpaired_electrons": 3, "carriers": "some trapped elsewhere in the film"}], "unpaired_electrons_tried_in_either_method": [1, 3], "starts": {"HSE06": 7, "r²SCAN": 23}, "largest_force_ev_per_angstrom": 0.022, "relaxed_positions_of_atoms_that_moved_over_0.15_angstrom": {"Hf2": [1.18, 7.72, 5.9], "Hf3": [3.95, 0.09, 6.93], "Hf8": [0.26, 3.32, 10.0], "Hf9": [7.69, 6.0, 8.86], "Hf21": [10.34, 8.16, 8.63], "Hf22": [8.58, 3.52, 6.17], "Hf24": [0.12, 4.68, 3.75], "Hf25": [2.96, 2.28, 4.43], "Hf26": [1.24, 11.06, 7.62], "Hf29": [0.2, 6.39, 0.59], "Hf32": [5.34, 4.17, 6.82], "O38": [4.26, 0.3, 4.93], "O40": [2.4, 1.4, 6.56], "O41": [9.69, 4.98, 8.88], "O44": [7.28, 3.99, 7.84], "O49": [9.94, 3.97, 7.89], "O51": [10.33, 3.59, 5.21], "O53": [3.05, 7.07, 5.2], "O55": [5.17, 9.19, 7.68], "O62": [7.18, 4.72, 10.47], "O63": [3.94, 1.35, 2.67], "O65": [3.07, 0.52, 8.79], "O68": [10.23, 4.48, 0.59], "O71": [0.39, 9.12, 7.18], "O72": [0.43, 8.29, 1.44], "O75": [9.07, 7.1, 10.37], "O76": [10.79, 6.47, 4.66], "O79": [2.29, 4.19, 4.89], "O87": [-0.09, 11.56, 6.36], "O89": [9.81, 6.36, 2.2], "O97": [1.18, 7.48, 10.22], "O98": [8.04, 1.56, 5.75], "O103": [1.06, 6.62, 7.71], "O105": [2.75, 9.52, 6.14], "Ag108": [1.26, 3.81, 6.77]}}, {"charge": "−1", "unpaired_electrons": 0, "carriers": "on or beside the defect", "lowest_of_the_charges_tried_at_fermi_levels": "above 1.41 eV and below 1.86 eV", "formation_energy_in_r2scan_ev": 13.34, "correction_included_in_hse06_ev": 0.19, "bonds_of_the_added_Ag": "O at 1.97, O at 1.97, O at 2.02, O at 2.12 Å", "other_minima": [{"uncorrected_energy_over_this_in_hse06_ev": 0.33, "unpaired_electrons": 0}, {"uncorrected_energy_over_this_in_hse06_ev": 0.47, "unpaired_electrons": 2}, {"uncorrected_energy_over_this_in_hse06_ev": 0.73, "unpaired_electrons": 2, "carriers": "some trapped elsewhere in the film"}], "unpaired_electrons_tried_in_either_method": [0, 2], "starts": {"HSE06": 4, "r²SCAN": 18}, "largest_force_ev_per_angstrom": 0.01, "relaxed_positions_of_atoms_that_moved_over_0.15_angstrom": {"Hf1": [2.87, 9.79, 4.01], "Hf3": [3.97, -0.01, 6.9], "Hf17": [4.56, 7.31, 6.5], "Hf21": [10.35, 8.2, 8.58], "Hf25": [2.99, 2.2, 4.44], "Hf26": [1.21, 11.06, 7.69], "O38": [4.26, 0.34, 4.89], "O40": [2.38, 1.22, 6.55], "O42": [1.73, 5.44, 2.74], "O49": [10.03, 3.72, 7.67], "O51": [10.33, 3.57, 5.08], "O53": [2.99, 6.88, 5.18], "O55": [5.2, 9.17, 7.69], "O59": [2.03, 3.8, 8.57], "O63": [3.93, 1.3, 2.6], "O65": [3.08, 0.47, 8.78], "O71": [0.59, 9.09, 7.17], "O79": [2.28, 4.01, 5.1], "O87": [-0.11, 11.48, 6.38], "O90": [6.35, 6.47, 7.26], "O103": [1.03, 6.56, 7.65], "O105": [3.1, 9.25, 6.0], "O106": [4.37, 9.07, 2.9], "Ag108": [1.07, 3.72, 6.69]}}, {"charge": "−2", "unpaired_electrons": 1, "carriers": "on or beside the defect", "lowest_of_the_charges_tried_at_fermi_levels": "above 1.86 eV and below 2.57 eV", "formation_energy_in_r2scan_ev": 14.63, "correction_included_in_hse06_ev": 0.54, "bonds_of_the_added_Ag": "O at 2.13, O at 2.14, O at 2.15, O at 2.25 Å", "atoms_with_most_spin": [{"atom": "Ag108", "spin": 0.46}, {"atom": "O51", "spin": 0.18, "from_the_added_atom_angstrom": 2.1, "bonds": "Hf at 1.99, Hf at 2.05, Ag at 2.14 Å"}, {"atom": "O49", "spin": 0.18, "from_the_added_atom_angstrom": 2.1, "bonds": "Hf at 2.00, Hf at 2.11, Ag at 2.13 Å"}], "unpaired_electrons_tried_in_either_method": [1], "starts": {"HSE06": 1, "r²SCAN": 14}, "largest_force_ev_per_angstrom": 0.027, "relaxed_positions_of_atoms_that_moved_over_0.15_angstrom": {"Hf1": [2.88, 9.82, 4.03], "Hf3": [3.97, 0.02, 6.91], "Hf17": [4.56, 7.31, 6.5], "Hf21": [10.36, 8.18, 8.61], "Hf25": [3.0, 2.25, 4.39], "Hf26": [1.22, 11.06, 7.69], "Hf35": [3.56, 5.6, 3.7], "O38": [4.28, 0.35, 4.9], "O40": [2.38, 1.24, 6.55], "O49": [10.01, 3.72, 7.69], "O51": [10.31, 3.53, 4.99], "O53": [2.98, 6.91, 5.19], "O55": [5.21, 9.18, 7.7], "O63": [3.94, 1.28, 2.61], "O65": [3.08, 0.48, 8.78], "O71": [0.59, 9.07, 7.19], "O79": [2.37, 4.13, 4.9], "O87": [-0.1, 11.46, 6.37], "O90": [6.35, 6.48, 7.25], "O103": [1.05, 6.54, 7.67], "O105": [3.08, 9.28, 6.02], "O106": [4.37, 9.07, 2.91], "Ag108": [1.21, 3.74, 6.66]}}, {"charge": "−3", "unpaired_electrons": 0, "carriers": "on or beside the defect", "lowest_of_the_charges_tried_at_fermi_levels": "above 2.57 eV", "formation_energy_in_r2scan_ev": 16.58, "correction_included_in_hse06_ev": 1.09, "bonds_of_the_added_Ag": "O at 2.22, O at 2.23, O at 2.46, O at 2.53 Å", "unpaired_electrons_tried_in_either_method": [0, 2], "starts": {"HSE06": 1, "r²SCAN": 15}, "largest_force_ev_per_angstrom": 0.042, "relaxed_positions_of_atoms_that_moved_over_0.15_angstrom": {"Hf1": [2.9, 9.85, 4.05], "Hf3": [3.98, 0.0, 6.93], "Hf17": [4.54, 7.33, 6.48], "Hf21": [10.38, 8.17, 8.66], "Hf26": [1.21, 11.04, 7.72], "Hf32": [5.36, 4.21, 6.79], "Hf35": [3.53, 5.62, 3.66], "O38": [4.29, 0.33, 4.93], "O40": [2.37, 1.17, 6.57], "O41": [9.62, 5.45, 9.74], "O44": [7.19, 4.1, 7.92], "O49": [9.88, 3.76, 7.76], "O51": [10.28, 3.45, 4.9], "O52": [4.52, 2.72, 5.68], "O53": [2.96, 6.9, 5.18], "O55": [5.23, 9.18, 7.71], "O63": [3.96, 1.29, 2.64], "O65": [3.07, 0.44, 8.81], "O71": [0.61, 9.06, 7.22], "O73": [8.73, 9.67, 9.09], "O75": [9.24, 7.75, 10.57], "O79": [2.31, 4.2, 4.7], "O87": [-0.11, 11.45, 6.39], "O90": [6.33, 6.5, 7.23], "O97": [1.25, 7.46, 10.19], "O98": [8.06, 1.53, 5.78], "O103": [1.06, 6.55, 7.7], "O105": [3.15, 9.23, 6.02], "O106": [4.37, 9.07, 2.92], "Ag108": [1.52, 3.63, 6.69]}}]}